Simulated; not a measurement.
{"step": "CH3OH* → CH3O* + H*", "face": "Pt(111)", "about": "Part of a network of reactions for the thermal atomic layer deposition of Pt on itself. The slab was cut from the crystal at rev-vdW-DF2's lattice (a = 3.954 Å), and is 6.8 Å thick, with its lowest 50% of atoms held. In rev-vdW-DF2's tests of this slab with Cl, CO and an adatom, a finer k-mesh than the energies' moved an energy of adsorption by up to 0.02 eV (1.5%), a wider cell (where the site was the same) by 0.03 eV (1.7%), and more held layers by 0.04 eV (2.7%), where the percentages are of those energies' mean size.", "method": "Plane-wave PAW DFT in our DFT code. rev-vdW-DF2 made the structures and vibrations, from starts that learned potentials proposed, and r²SCAN+rVV10, optB88-vdW and RPBE are single points on those structures. optB88-vdW is close kin to rev-vdW-DF2, so their agreement shows little, and RPBE has no dispersion, so it binds large fragments too weakly. A star marks what is adsorbed. Each fragment is alone in its cell on a clean face, where a film that grows is crowded and rough. Energies are electronic, with no zero-point energy unless they say so. The slab is Pt76, with its lowest 38 atoms held, in a cell of 1.29 nm² by 25 Å, with a dipole correction. Its k-mesh is 2×2 shifted for structures and 3×3 shifted for energies, which are extrapolated from a Gaussian smearing of 0.2 eV. Each energy had a search for lower electronic states. rev-vdW-DF2's also tested for a magnet, and the other methods have spin only where it found one. Wavenumbers are with the slab held still, so by the reduced mass the stretch of a bond to one of its atoms is too low, by up to about half where that atom is much the lighter. Reactants and products are each at their lowest found, and apart, from runs that aren't among those timed here. Free molecules and solids were relaxed in rev-vdW-DF2 too, in cells and meshes of their own, and each method has one cutoff for them and the slab. Atoms count as bonded within 1.22 times the sum of their covalent radii plus 0.1 Å, and hollows of different stacking aren't told apart.", "search": "The learned potential PET-MAD began 18 scans and 40 guesses with the bonds half made, and refined the lowest, which it also tried at 24 other places. Another learned potential climbed from 32 copies of the lowest tops. DFT tried 2 of the lowest paths, and a lower one may exist. Moves between sites and conformers are taken to be faster than the step. One calculator jumped between all these structures, which is the likely cause of any warning on its trajectory's energy.", "known_errors": ["Against 15 barriers of small molecules on Ru, Rh, Ir and NiAl, derived from measurements (three are those of functionals that match molecular beams, one of them RPBE), the mean absolute error was 0.41 eV (46% of the mean size) in rev-vdW-DF2, 0.50 (55%) in r²SCAN+rVV10, 0.35 (39%) in optB88-vdW and 0.16 (18%) in RPBE. On average rev-vdW-DF2 put the 7 from the gas 0.56 eV (77%) too low, the 5 splittings on the surface 0.29 eV (31%) too low and the 3 recombinations 0.28 eV (22%) too high. In rev-vdW-DF2, 29 differences between them of over 0.2 eV (0.87 on average) were 58% off, and 86% had the right sign. So rev-vdW-DF2 missed our pass mark (0.2 eV and 25%, with differences under 50% off and 85% right in sign). RPBE met it. Trends between faces are barely tested. No measured case had a halogen, a precursor or a large ligand, or was on Mo or a silicide.", "A random 162 steps were searched again on PET-MAD alone, about three times as hard and from another seed. In rev-vdW-DF2 its top was over 0.1 eV lower (about 14% of a typical barrier) in 24, and that much higher in 11. Only 10 of the lower ones were converged saddles that lead to the products, and those were at most 0.5 eV lower.", "As a test of the program alone, VASP made r²SCAN+rVV10 single points on the same structures for 1099 steps of smaller fragments without spin. Its barriers differed from our DFT code's by a mean 0.004 eV (0.6% of their mean size), and by at most 0.03."], "outcome": "The top is a saddle that was converged on DFT's forces, with a negative curvature along its mode. DFT relaxations from its two sides gave the structures before and after it. Those could stop at 0.05 eV/Å, so either may be a shelf and no true minimum.", "top_above_the_reactants_eV": {"rev-vdW-DF2": 0.8, "r²SCAN+rVV10": 0.82, "optB88-vdW": 0.83, "RPBE": 0.94, "range": "0.14 eV, 17% of their mean size (0.03 eV without RPBE)"}, "top_above_the_free_molecule_eV": {"rev-vdW-DF2": 0.23, "r²SCAN+rVV10": 0.08, "optB88-vdW": 0.23, "RPBE": 0.99, "range": "0.91 eV, 238% of their mean size (0.15 eV without RPBE)", "signs": "agree"}, "reaction_energy_eV": {"rev-vdW-DF2": 0.49, "r²SCAN+rVV10": 0.28, "optB88-vdW": 0.59, "RPBE": 0.85, "range": "0.57 eV, 103% of their mean size (0.31 eV without RPBE)", "signs": "agree"}, "rates": {"about": "By transition-state theory, at kT/h over the highest in free energy of the top and the two sides, with no tunnelling, diffusion or count of equivalent paths. Where two fragments meet, a constant is per site, and is to be multiplied by both coverages. The adsorbate's atoms vibrate harmonically on a rigid slab, with imaginary modes and those under 50 cm⁻¹ raised to that, which understates the entropy of what is loosely bound.", "°C": [200, 300, 400], "forward": {"rev-vdW-DF2_zero_point_change_to_the_top_eV": -0.18, "rev-vdW-DF2_prefactor_over_the_top_at_300_°C_per_s": "7.6e+11", "log10_rate_constant_per_s": {"rev-vdW-DF2": [5.3, 6.4, 7.3], "r²SCAN+rVV10": [5.1, 6.3, 7.2], "optB88-vdW": [4.9, 6.2, 7.0], "RPBE": [3.8, 5.3, 6.3], "range": [1.5, 1.1, 1.0], "range_without_RPBE": [0.4, 0.2, 0.3]}}, "backward": {"rev-vdW-DF2_zero_point_change_to_the_top_eV": -0.02, "rev-vdW-DF2_prefactor_over_the_top_at_300_°C_per_s": "7.1e+12", "log10_rate_constant_per_s": {"rev-vdW-DF2": [9.7, 10.3, 10.7], "r²SCAN+rVV10": [7.3, 8.3, 9.0], "optB88-vdW": [10.4, 10.9, 11.2], "RPBE": [12.1, 12.3, 12.4], "range": [4.8, 4.0, 3.4], "range_without_RPBE": [3.1, 2.6, 2.2]}}, "from_the_gas": {"about": "Of an ideal gas that is trapped at every collision, and then either leaves or takes this step, on 15 sites a nm².", "collisions_per_site_and_s_at_10_Pa": [14000.0, 13000.0, 12000.0], "log10_chance_per_collision": {"rev-vdW-DF2": [-5.2, -4.9, -4.7], "r²SCAN+rVV10": [-3.6, -3.6, -3.5], "optB88-vdW": [-5.2, -4.9, -4.6], "RPBE": [-13.3, -11.6, -10.4], "range": [9.7, 8.0, 6.9], "range_without_RPBE": [1.6, 1.3, 1.2]}}}, "in_rev-vdW-DF2": {"apart": {"CH3OH*": "O to 1 Pt", "CH3O*": "O to 3 Pt", "H*": "H to 3 Pt"}, "along_the_path": {"before": {"eV_against_the_top_on_the_structures_mesh": -0.82, "parting_O5–H6_Å": 0.98, "bonded": "O to 1 Pt"}, "top": {"eV_against_the_top_on_the_structures_mesh": 0.0, "parting_O5–H6_Å": 1.64, "bonded": "O to 1 Pt; H to 1 Pt"}, "after": {"eV_against_the_top_on_the_structures_mesh": -0.22, "parting_O5–H6_Å": 3.01, "bonded": "O to 1 Pt; H to 1 Pt"}}, "at_the_top": {"bonds_to_the_slab_Å": {"O5–Pt(s)": [2.06], "H6–Pt(s)": [1.63]}, "own_bonds_Å": {"C1–H2": 1.1, "C1–H3": 1.1, "C1–H4": 1.11, "C1–O5": 1.42}, "bader_charge_e": -0.13, "bader_charges_e": {"C1": 0.48, "H2": 0.04, "H3": 0.02, "H4": 0.01, "O5": -0.87, "H6": 0.19}, "work_function_eV": {"clean": 5.95, "with_it": 5.66}, "d_band_centre_of_the_bonded_atoms_when_clean_eV": -2.18, "largest_move_of_a_slab_atom_Å": 0.11, "wavenumbers_cm-1": "409i 63 116 205 243 285 427 627 976 1096 1109 1379 1395 1408 1543 2801 2922 2967", "structure_Å": "C1 0.00 0.00 2.87; H2 -0.11 -0.38 3.90; H3 0.69 0.86 2.86; H4 -0.99 0.35 2.51; O5 0.50 -1.07 2.09; H6 -0.74 -1.97 1.50; Pt(s) 0.84 -0.71 0.09; Pt(s) -1.43 -2.41 0.09"}}, "notes": ["No barrier was sought between the gas and its adsorbed state."], "run_times": ["a search for a fragment's poses with the learned potential PET-MAD (82 atoms): 348 s on 16 vCPUs (Intel Xeon).", "a search for a step's saddles with the learned potential PET-MAD (82 atoms): 606 s on 16 vCPUs (AMD EPYC).", "rev-vdW-DF2 search for a saddle and its ends in our DFT code, with the learned potential PET-MAD choosing the steps (82 atoms): 852 s on 16 vCPUs (AMD EPYC).", "rev-vdW-DF2 relaxation of a slab in our DFT code (76 atoms): 85 s on 16 vCPUs (Intel Xeon).", "rev-vdW-DF2 single point on a slab in our DFT code, with a search for lower electronic states, 3 runs (76 to 82 atoms): 26 to 928 s each on 16 vCPUs (AMD EPYC).", "r²SCAN+rVV10 single point on a slab in our DFT code, with a search for lower electronic states, 2 runs (76 to 82 atoms): 201 to 1,126 s each on 16 vCPUs (AMD EPYC, Intel Xeon).", "optB88-vdW single point on a slab in our DFT code, with a search for lower electronic states, 2 runs (76 to 82 atoms): 106 to 122 s each on 16 vCPUs (AMD EPYC, Intel Xeon).", "RPBE single point on a slab in our DFT code, with a search for lower electronic states, 2 runs (76 to 82 atoms): 88 to 103 s each on 16 vCPUs (Intel Xeon).", "searches for saddles and their ends with a learned potential, and not DFT (82 atoms): 20 s on one shared H100.", "rev-vdW-DF2 force constants of an adsorbate by finite differences in our DFT code (82 atoms): 909 s on 16 vCPUs (AMD EPYC)."]}